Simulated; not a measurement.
{"formula": "Eu3Sc2O7", "space_group": "Cmc2_1", "property": "Mössbauer parameters", "of": {"nucleus": "151Eu"}, "method": {"name": "r²SCAN", "program": "dft", "known_error": "In our tests its isomer shifts missed 26 measured ones by 1.3 mm/s on average, of a range of 14."}, "notes": ["The parameters are for atoms at rest. Velocities are for the γ ray of 21.54 keV. The coupling is eQVzz, for the ground level's tabulated quadrupole moment Q of +903 mb (Stone, IAEA, INDC(NDS)-0833, 2021). A site's number counts its element's sites in the structure's order.", "The isomer shift is against EuF₃, from the density at the nucleus by a straight line that is fitted to the measured shifts of 26 sites. It spreads the shifts of Eu(II) about half as widely again as they are measured. For Eu(III) it has held only in oxides and a fluoride. Beside Cl and Br, r²SCAN left that ion partly divalent, and its shift 4 mm/s too low. We haven't compared this nucleus's calculated couplings with measured ones.", "Spin–orbit coupling is left out, which can move the gradients at and beside Eu. In our tests it moved some heavy elements' by next to nothing, and Bi's in Bi₂Se₃ by over half.", "The gradients are those of the magnetic state, whose order, uneven filling of the orbitals or slight distortion can give a site a gradient or an asymmetry that the structure's symmetry forbids.", "In a metal, Eu that is really trivalent or of intermediate valence can come out too nearly divalent, with a shift that is several mm/s too low.", "The remaining notes are on the crystal's structure and ground state.", "r²SCAN can make the volume of a compound of divalent Eu 5% too small. It also binds trivalent Eu too weakly, by about 0.6 eV for each Eu atom beyond its usual error, in our test against measurement.", "r²SCAN can choose the wrong magnetic order in a metal."], "caution": "The crystal's structure or ground state is in some doubt; see the notes after the results.", "structure": {"cell": {"a": 19.99, "b": 5.652, "c": 5.785}, "sites": [["Eu", "4a", 0, 0.2371, 0], ["Eu", "8b", 0.1878, 0.2398, 0.103], ["Sc", "8b", 0.0985, 0.2566, 0.5523], ["O", "4a", 0, 0.3564, 0.5903], ["O", "8b", 0.0808, 0.0509, 0.2479], ["O", "8b", 0.1215, 0.4513, 0.8477], ["O", "8b", 0.204, 0.1562, 0.51]], "relaxed_in": "r²SCAN", "starting_structure": "a guess, made by putting other elements into another crystal's structure, and relaxing or resizing it with learned potentials"}, "values": {"sites": {"Eu1": {"isomer_shift_mm_per_s": -3.9, "quadrupole_coupling_mm_per_s": null}, "Eu2": {"isomer_shift_mm_per_s": -2.3, "quadrupole_coupling_mm_per_s": null}}, "mean_isomer_shift_mm_per_s": -2.9}, "ground_state": {"method": "r²SCAN", "program": "dft", "energy_above_hull_meV_per_atom": 0, "magnetic_order": "ferrimagnetic", "kind_of_order_is_decided_in_this_method": false}, "notes_on_the_results": {"notes": ["At Eu1 the calculation gives a quadrupole coupling eQVzz of −18.50 mm/s, from Vzz = −14.7 at 58° to its shortest bond (to O) and η = 0.09, with Vzz in 10²¹ V/m².", "At Eu2 the calculation gives a quadrupole coupling eQVzz of +16.89 mm/s, from Vzz = +13.4 at 70° to its shortest bond (to O) and η = 0.70 (a coarser mesh of k-points changes it by 3.58 mm/s), with Vzz in 10²¹ V/m².", "No quadrupole coupling is given as a value, since the f shell isn't half full, and this calculation can't be relied on for which of its orbitals are filled.", "No hyperfine field is given, since in our tests at Eu and Gd its contact part was 3 to 8 times the whole measured field.", "The remaining notes are on the crystal's structure and ground state.", "Its Eu has a moment of about 6 μB, which marks it as trivalent, or nearly so. The real trivalent ion has no moment in its ground state, since its orbital moment, which is left out here, cancels its spin. r²SCAN also puts its one empty majority-spin 4f level at or just above the Fermi level, which closes any real gap or makes it far too narrow.", "The magnetic order is undecided, since the lowest states are too close to rank with confidence.", "The ground state's Fermi level lies less than 0.1 eV above a gap of about 0.4 eV, with 2 electrons between them for every 24 atoms. r²SCAN puts europium's filled 4f states too high, which often closes a gap, and then makes its magnetic order unreliable. In that functional the crystal's electrons nearly fill whole bands, so the real one may well be a semiconductor."]}, "run_times": {"this_property": ["r²SCAN single point with electric field gradients, 2 runs (24 atoms, spin-polarised): 4.2 min (576 k-points) and 7.7 min (280 k-points) on 16 vCPUs."]}}